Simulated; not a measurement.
{"formula": "Y3Ga5TiO14", "space_group": "P321", "property": "electric field gradients and quadrupole couplings", "method": {"name": "r²SCAN", "program": "dft", "known_error": "In our tests on 74 crystals, 83 quadrupole couplings of various elements lay typically 10% from the measured ones, and within 25% four times in five, though small ones can be far off."}, "notes": ["The gradients are for atoms at rest. Vzz is the tensor's principal value of largest size. A coupling is the size of eQVzz/h, for the isotope's tabulated quadrupole moment Q (Stone, IAEA, INDC(NDS)-0833, 2021). A site's number counts its element's sites in the structure's order.", "The remaining notes are on the crystal's structure and ground state.", "In a wide-gap oxide of Ti, V, Nb, Ta, Mo or W, the gap in r²SCAN is typically 0 to 15% below the measured edge of absorption, by our tests."], "structure": {"cell": {"a": 7.952, "c": 5.037}, "sites": [["Y", "3e", 0.422, 0, 0], ["Ga", "2d", "1/3", "2/3", 0.4629], ["Ga", "3f", 0.76, 0, 0.5], ["Ti", "1a", 0, 0, 0], ["O", "2d", "1/3", "2/3", 0.8203], ["O", "6g", 0.0664, 0.2206, 0.76], ["O", "6g", 0.1334, 0.674, 0.2875]], "relaxed_in": "r²SCAN", "starting_structure": "a guess, made by putting other elements into a known structure and scaling its cell"}, "values": {"sites": {"Y": {"Vzz_1e21_V_per_m2": -8.33, "asymmetry": 0.65}, "Ga1": {"Vzz_1e21_V_per_m2": -6.97, "asymmetry": 0.0, "Vzz_axis": "along c (towards a neighbouring O)", "isotope": "69Ga", "quadrupole_coupling_size_MHz": 28.8, "highest_NQR_line_MHz": 14.4}, "Ga2": {"Vzz_1e21_V_per_m2": -5.48, "asymmetry": 0.26, "Vzz_axis": "at 30° to its shortest bond (to O)", "isotope": "69Ga", "quadrupole_coupling_size_MHz": 22.6, "highest_NQR_line_MHz": 11.5}, "Ti": {"Vzz_1e21_V_per_m2": -3.45, "asymmetry": 0.0, "isotope": "49Ti", "quadrupole_coupling_size_MHz": 20.6, "highest_NQR_line_MHz": 4.42}, "O1": {"Vzz_1e21_V_per_m2": 5.59, "asymmetry": 0.0, "isotope": "17O", "quadrupole_coupling_size_MHz": 3.46, "highest_NQR_line_MHz": 1.04}, "O2": {"Vzz_1e21_V_per_m2": 4.75, "asymmetry": 0.48, "isotope": "17O", "quadrupole_coupling_size_MHz": 2.94, "highest_NQR_line_MHz": 0.846}, "O3": {"Vzz_1e21_V_per_m2": -4.56, "asymmetry": 0.6, "isotope": "17O", "quadrupole_coupling_size_MHz": 2.82, "highest_NQR_line_MHz": 0.798}}}, "ground_state": {"method": "r²SCAN", "program": "dft", "energy_above_hull_meV_per_atom": 54, "magnetic_order": "none"}, "notes_on_the_results": {"notes": ["By Löwdin's projections, Ga1's p orbital along the axis of Vzz holds 0.47 electrons, and the two across it 0.43 each on average; Ga2's p orbital along the axis of Vzz holds 0.45 electrons, and the two across it 0.43 each on average. These counts move charge from anions to cations, so they compare only between sites with like neighbours, and to about 0.03 electron. In our tests an imbalance of under 0.2 electron followed the gradient poorly."]}, "run_times": {"this_property": ["r²SCAN single point with electric field gradients (23 atoms, 180 k-points): 26 s on 4 vCPUs (AMD EPYC).", "r²SCAN single point (23 atoms, 180 k-points): 53 s on 4 vCPUs (AMD EPYC).", "Together these used 5.3 vCPU-minutes."]}}